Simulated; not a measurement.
{"formula": "Sb2TeS2", "space_group": "C2/m", "property": "Bader charges", "method": {"name": "r²SCAN+rVV10, with Bader's analysis of the density", "program": "our DFT code", "known_error": "In our tests on over 100 crystals, our DFT code's and VASP's mean charges of an element differed by 0.01 e in the median, and by about 0.3 e at most, in perchlorates, where our DFT code's match a calculation with all the electrons."}, "notes": ["Sites are numbered by element in the order of the structure's list, and are given only where an element's atoms differ by 0.05 e or more.", "A Bader charge is not an oxidation state: in a salt it's usually smaller, and in an alloy it also counts how the atoms share the space.", "Our own script averages the atoms' charges, and gives any maximum of the density on a bond between two like atoms of a non-metal or metalloid to those atoms.", "The values leave out spin–orbit coupling.", "The remaining notes are on the crystal's structure and ground state.", "Without spin–orbit coupling, a narrow gap in r²SCAN+rVV10 of a compound of Sb, Te, Hg or Tl can be too wide as well as too narrow.", "With spin–orbit coupling a gap in r²SCAN+rVV10 is usually too narrow, so it needn't be nearer the real one than the gap without."], "caution": "The crystal's structure or ground state is in some doubt; see the notes after the results.", "values": {"mean_charges_e": {"Sb": 1.0, "Te": -0.43, "S": -0.78}, "charges_of_unlike_sites_e": {"Sb1": 0.89, "Sb2": 1.12}, "mean_basin_volumes_Å3": {"Sb": 25.2, "Te": 34.4, "S": 30.1}}, "structure": {"cell": {"a": 20.383, "b": 3.92, "c": 8.833, "beta": 121.27}, "sites": [["Sb", "4i", 0.1386, 0, 0.3839], ["Sb", "4i", 0.3423, 0, 0.1831], ["Te", "4i", 0.2728, 0, 0.7183], ["S", "4i", 0.0875, 0, 0.8503], ["S", "4i", 0.4202, 0, 0.5122]], "relaxed_in": "r²SCAN+rVV10", "starting_structure": "a calculated one from the Alexandria database"}, "ground_state": {"method": "r²SCAN+rVV10", "program": "our DFT code", "energy_above_hull_meV_per_atom": 115, "magnetic_order": "none"}, "notes_on_the_results": {"notes": ["The basins leave out 4% of the cell, where the density is under 0.001 electrons per bohr³.", "The remaining notes are on the crystal's structure and ground state.", "The crystal's relaxation moved far from the starting structure.", "Another structure of this formula, one built by analogy with a form of Sb₂TeSe₂, in space group R3m, whose strongest bonds, judged by their lengths, form layers, lies 72 meV per atom below the crystal."]}, "run_times": {"this_property": ["Our DFT code, r²SCAN+rVV10 single point with Bader charges (10 atoms, 160 k-points): 13 s on 16 vCPUs (AMD EPYC)."]}}